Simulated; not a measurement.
{"formula": "CuPdCl4", "space_group": "P-1", "property": "magnetic ground state among collinear orders", "method": {"name": "r²SCAN+rVV10", "program": "dft", "known_error": "On insulators without a U in our tests, it told rightly whether a magnet has a net moment or is an antiferromagnet in 124 of 135, missed measured ordered moments by 0.4 μB on average, and gave an order to 9 of 22 that really have none. Its competing phases and elements may have used any of our builds. Put on one zero, their energies agreed within 0.13 meV per atom in nine of ten, but about one magnetic run in fifty ended in another state."}, "notes": ["The moments are spins alone, and a site's is that within a sphere whose radius is about 0.4 of its atom's shortest bond.", "A label such as Cl1 counts that element's sites, in the structure's order.", "r²SCAN binds monovalent Cu in halides too weakly against divalent Cu and the metal, by 0.3 to 0.5 eV for each Cu atom in our tests against measurement. So it makes the real CuCl, CuBr and CuI unstable, and halides with less Cu too stable.", "Without a U, the gap in r²SCAN+rVV10 of a compound with moments on an open d shell can be several times too narrow."], "caution": "Some of these results are doubtful; see the notes after them.", "structure": {"cell": {"a": 3.732, "b": 5.77, "c": 6.525, "alpha": 98.75, "beta": 105.71, "gamma": 95.38}, "sites": [["Cu", "1a", 0, 0, 0], ["Pd", "1b", 0, 0, 0.5], ["Cl", "2i", 0.1606, 0.2767, 0.3083], ["Cl", "2i", 0.3336, 0.2243, 0.8333]], "relaxed_in": "r²SCAN+rVV10", "starting_structure": "a calculated one from the Alexandria database"}, "values": {"magnetic_order": "antiferromagnetic", "kind_of_order_is_decided_in_this_method": true, "net_moment_μB_per_formula_unit": 0.0, "site_moments_μB": {"Cu": [0.57, -0.57], "Cl1": [0.08, -0.08], "Cl2": [0.08, -0.08]}, "list_of_orders": [{"order": "the ground state's order (spins opposed in none of the Cu–Cu pairs at 3.73 Å, none at 5.77 Å and all at 6.52 Å)", "energy_meV_per_magnetic_atom": -14.0}, {"order": "spins opposed in half of the Cu–Cu pairs at 3.73 Å, half at 5.77 Å and all at 6.52 Å", "energy_meV_per_magnetic_atom": -13.6}, {"order": "spins opposed in all of the Cu–Cu pairs at 3.73 Å, all at 5.77 Å and all at 6.52 Å", "energy_meV_per_magnetic_atom": -13.3}, {"order": "spins opposed in all of the Cu–Cu pairs at 3.73 Å, none at 5.77 Å and all at 6.52 Å", "energy_meV_per_magnetic_atom": -13.2}, {"order": "parallel spins", "energy_meV_per_magnetic_atom": 0}]}, "ground_state": {"method": "r²SCAN+rVV10", "program": "dft", "energy_above_hull_meV_per_atom": 15}, "notes_on_the_results": {"notes": ["By their coarse meshes of k-points, the list's energies can be several meV off.", "The crystal's relaxation began in space group C2/m with 6 atoms in the primitive cell, and didn't keep that symmetry.", "Spins are parallel out to 5.77 Å, and opposed in all of the Cu–Cu pairs at 6.52 Å and in half at 6.58 Å. The spins form alternating (001) layers, 6.2 Å apart.", "This is the lowest state found from 26 collinear starts. The list's distances and energies, per Cu, are from rougher runs with fewer k-points, on one structure close to the final one. With the two compared states relaxed and with the full k-points, this state lies 13.9 meV per Cu below parallel spins. The list leaves out further states.", "Parallel spins end 226 meV per Cu lower from a later start than from their first one, which may come from another structure, other moments or another filling of the orbitals."]}}